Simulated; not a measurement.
{"formula": "Sr4CoIr3O12", "space_group": "P-1", "property": "Mössbauer parameters", "of": {"nucleus": "193Ir"}, "method": {"name": "r²SCAN", "program": "dft", "known_error": "These runs use the DFT code's usual PAW data, as the ground state did."}, "notes": ["The hyperfine field rests on the calculated magnetic order, leaves out its orbital and dipolar parts, which can be as large, and isn't given as a value. It has hardly been tested at this nucleus, and may be several times off.", "Spin–orbit coupling is left out, which can move the gradients at and beside Ir. In our tests it moved some heavy elements' by next to nothing, and Bi's in Bi₂Se₃ by over half.", "The gradients are those of the magnetic state, whose order, uneven filling of the orbitals or slight distortion can give a site a gradient or an asymmetry that the structure's symmetry forbids.", "The gradient at Ir depends on how its open d shell is filled, which spin–orbit coupling, left out here, can change. In our tests on four salts of Fe with nearly degenerate d orbitals, the splittings were mostly 1.6 to 3 times too large.", "The remaining notes are on the crystal's structure and ground state.", "The magnetic orders were compared without spin–orbit coupling, which is strong on Ir, and can change which is lowest.", "r²SCAN+U can choose the wrong magnetic order, or give one to a crystal that really has none."], "caution": "The crystal's structure or ground state is in some doubt; see the notes after the results.", "values": {"sites": {"Ir1": {"isomer_shift_mm_per_s": -0.63, "quadrupole_splitting_mm_per_s": -1.3, "Vzz_1e21_V_per_m2": -8.33, "asymmetry": 0.25, "Vzz_axis": "at 29° to its shortest bond (to O)", "contact_hyperfine_field_T": null}, "Ir2": {"isomer_shift_mm_per_s": -0.19, "quadrupole_splitting_mm_per_s": 2.46, "Vzz_1e21_V_per_m2": 15.8, "asymmetry": 0.2, "Vzz_axis": "towards a neighbouring O", "contact_hyperfine_field_T": null}, "Ir3": {"isomer_shift_mm_per_s": -1.57, "quadrupole_splitting_mm_per_s": 2.0, "Vzz_1e21_V_per_m2": 12.4, "asymmetry": 0.51, "Vzz_axis": "at 15° to its shortest bond (to O)", "contact_hyperfine_field_T": null}}, "mean_isomer_shift_mm_per_s": -0.8}, "structure": {"cell": {"a": 5.619, "b": 5.569, "c": 7.846, "alpha": 90.8, "beta": 90.16, "gamma": 89.98}, "sites": [["Sr", "2i", 0.0046, 0.5205, 0.2405], ["Sr", "2i", 0.5043, 0.0166, 0.2399], ["Co", "1a", 0, 0, 0], ["Ir", "1b", 0, 0, 0.5], ["Ir", "1e", 0.5, 0.5, 0], ["Ir", "1h", 0.5, 0.5, 0.5], ["O", "2i", 0.0452, 0.0043, 0.7425], ["O", "2i", 0.1932, 0.3051, 0.4764], ["O", "2i", 0.2485, 0.2639, 0.0232], ["O", "2i", 0.2662, 0.7533, 0.0257], ["O", "2i", 0.3039, 0.8071, 0.4722], ["O", "2i", 0.4403, 0.507, 0.7514]], "relaxed_in": "r²SCAN+U (U = 2.3 eV on Co)", "starting_structure": "a calculated one from the Materials Project"}, "ground_state": {"method": "r²SCAN+U", "program": "dft", "energy_above_hull_meV_per_atom": 22, "magnetic_order": "ferromagnetic"}, "notes_on_the_results": {"notes": ["The parameters are for atoms at rest. Velocities are for the γ ray of 73 keV. They are calculated without the U, on the structure and in the magnetic order that r²SCAN+U gave. The splitting has the sign of eQVzz, for the ground level's tabulated quadrupole moment Q of +751 mb (Stone, IAEA, INDC(NDS)-0833, 2021). A site's number counts its element's sites in the structure's order.", "At Ir1 the calculation gives a contact hyperfine field of −47.2 T, counted as positive along the crystal's net spin moment.", "At Ir2 the calculation gives a contact hyperfine field of −34.8 T, counted as positive along the crystal's net spin moment.", "At Ir3 the calculation gives a contact hyperfine field of −25.6 T, counted as positive along the crystal's net spin moment.", "By Löwdin's projections in the DFT code, Ir1's d orbitals hold 6.86 electrons, and dxy + dx²−y² − (dxz + dyz)/2 − dz² is +0.17, with z along the axis of Vzz; Ir2's d orbitals hold 6.78 electrons, and dxy + dx²−y² − (dxz + dyz)/2 − dz² is −0.06, with z along the axis of Vzz; Ir3's d orbitals hold 7.06 electrons, and dxy + dx²−y² − (dxz + dyz)/2 − dz² is +0.19, with z along the axis of Vzz. These counts move charge from anions to cations, so they compare only between sites with like neighbours, and to about 0.03 electron. A positive imbalance makes Vzz more positive, but uneven p orbitals, which aren't counted, often outweigh it.", "The isomer shift is against Ir metal, from the density at the nucleus by a straight line that is fitted to the measured shifts of 7 sites. So few sites make the known error itself unsure, and five of them are complex ions, which we calculated in salts of our own choice.", "The remaining notes are on the crystal's structure and ground state.", "The electrons with a U may settle in several states, and this is the lowest that a search found in this cell.", "The crystal comes out as a metal with its U, which suits insulators: a U favours moments, and an order of charges or orbitals that would open a gap can be missed.", "Spin–orbit coupling takes the ground state's density of states at the Fermi level from 0.15 to 0.37 per eV per atom."]}, "run_times": {"this_property": ["r²SCAN single point with electric field gradients (20 atoms, 768 k-points, spin-polarised): 4.3 min on 16 vCPUs (Intel Xeon).", "r²SCAN single point with electric field gradients on a coarser k-mesh as a check (20 atoms, 350 k-points, spin-polarised): 2.3 min on 16 vCPUs (Intel Xeon).", "r²SCAN single point, 3 runs (20 atoms, spin-polarised): from 31 s (36 k-points) to 4.5 min (350 k-points) on 16 vCPUs (AMD EPYC), summing to 8.0 min.", "Together these used 3.9 vCPU-hours."]}}